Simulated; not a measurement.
{"material": "Si₀.₅₃₁₂₅Ge₀.₄₆₈₇₅/Ge on Si₀.₂₁₈₇₅Ge₀.₇₈₁₂₅(001)", "family": "junctions of silicon, germanium and tin", "design": {"substrate": "Si0.21875Ge0.78125", "face": "001", "first": "Si0.53125Ge0.46875", "second": "Ge"}, "junction": "Si₀.₅₃₁₂₅Ge₀.₄₆₈₇₅/Ge on Si₀.₂₁₈₇₅Ge₀.₇₈₁₂₅(001)", "substrate": "Si0.21875Ge0.78125", "face": "001", "method": "VASP. Each layer is strained to the substrate's lattice and relaxed in r²SCAN+rVV10. Its band edges are HSE06's, plus the shift that spin–orbit coupling gives the valence edge in r²SCAN. A superlattice of the two, relaxed in r²SCAN, lines them up. An alloy's conduction edge is the centre of its lowest unfolded valley. Its valence edge comes from the centre of its cell's three top levels, split again by the standard three-band formula, with its parents' calculated splitting under this strain and the cell's own strength of spin–orbit coupling.", "check_against_measurements": {"summary": "Against 19 measured junctions on (001), the barrier for holes missed by 0.10 eV on average, which passed narrowly. Most were measured by only one laboratory each, 17 have pure silicon as one side, and only three differ in tin, by up to 10%. The four barriers for electrons all join silicon to alloys with at most 35% germanium, so those in germanium-rich or tin alloys are unchecked, as are junctions of germanium with its tin alloys, the (110) face and the gaps.", "properties": {"barrier for holes": {"bar": "met", "least_change_taken_as_resolved": "0.2 eV"}, "barrier for electrons": {"bar": "missed, with only four measured junctions against the six needed, though those were 0.05 eV off on average", "least_change_taken_as_resolved": "0.2 eV"}}}, "limits": "The atoms are at rest and the interfaces abrupt. Each layer is taken as coherent and uniform, whether or not it could be grown so. This method's gaps are mostly too small, by up to about 0.3 eV in cubic III–V compounds, 0.5 in cubic II–VI ones and 0.9 in ZnO, so it can close a narrow gap that is really open. Against the centre of the top levels in cells of 256 atoms, in r²SCAN without spin–orbit coupling, an alloy's valence edge was mostly within 0.04 eV, but up to 0.12 too low in alloys of very unlike anions, whose highest, partly localised level lay up to 0.18 above it. The small cell also mixes the valleys, so the conduction edge can lie 0.3 eV above the cell's lowest level, and is then uncertain by about 0.1.", "definition": "A barrier is the step in energy that a carrier meets in passing from the first layer into the second, as the mean of the superlattice's two interfaces. For electrons it is the second layer's conduction edge less the first's, and for holes the first layer's valence edge less the second's.", "barriers_eV": {"HSE06": {"electrons": 0.333, "holes": -0.344}, "HSE06 with spin–orbit coupling": {"electrons": 0.333, "holes": -0.415}}, "alignment_as_calculated": "of type II, with electrons in the first layer and holes in the second, whose edges lie 0.38 eV apart", "first_layer": {"material": "Si0.53125Ge0.46875", "cell": "one special quasirandom structure of 32 atoms", "unstrained_a_by_Vegards_law_A": 5.534, "mean_strain_in_plane_percent": 1.23, "strain_along_growth_axis_percent": -1.17, "mean_tensile_stress_in_plane_GPa": 2.2, "mean_bond_lengths_A": {"Ge–Ge": 2.45, "Si–Ge": 2.409, "Si–Si": 2.37}, "band_gap_eV": {"HSE06": 0.815, "HSE06 with spin–orbit coupling": 0.79}, "HSE06_valleys_above_conduction_edge_eV": {"Δ": [0.25, 0.25, 0.0], "X": [0.36, 0.37, 0.14], "L": [0.52, 0.55, 0.55, 0.53], "Γ": [1.52]}, "splitting_of_top_two_valence_bands_from_its_parents_under_this_strain_eV": 0.129, "small_cells_own_highest_level_above_the_valence_edge_eV": -0.002, "structure_before_relaxing": {"cell_A": [[7.922, 0.0, 0.0], [0.0, 7.922, 0.0], [0.0, 0.0, 10.942]], "symbols": ["Ge", "Si", "Si", "Ge", "Ge", "Si", "Ge", "Si", "Ge", "Si", "Si", "Si", "Si", "Si", "Ge", "Ge", "Si", "Ge", "Si", "Si", "Si", "Ge", "Ge", "Ge", "Si", "Ge", "Si", "Ge", "Si", "Ge", "Ge", "Si"], "positions_A": [[0.0, 0.0, 0.684], [1.981, 0.0, 2.052], [1.981, 1.981, 3.419], [0.0, 1.981, 4.787], [0.0, 0.0, 6.155], [1.981, 0.0, 7.522], [1.981, 1.981, 8.89], [0.0, 1.981, 10.258], [0.0, 3.961, 0.684], [1.981, 3.961, 2.052], [1.981, 5.942, 3.419], [0.0, 5.942, 4.787], [0.0, 3.961, 6.155], [1.981, 3.961, 7.522], [1.981, 5.942, 8.89], [0.0, 5.942, 10.258], [3.961, 0.0, 0.684], [5.942, 0.0, 2.052], [5.942, 1.981, 3.419], [3.961, 1.981, 4.787], [3.961, 0.0, 6.155], [5.942, 0.0, 7.522], [5.942, 1.981, 8.89], [3.961, 1.981, 10.258], [3.961, 3.961, 0.684], [5.942, 3.961, 2.052], [5.942, 5.942, 3.419], [3.961, 5.942, 4.787], [3.961, 3.961, 6.155], [5.942, 3.961, 7.522], [5.942, 5.942, 8.89], [3.961, 5.942, 10.258]]}, "structure_after_relaxing": {"cell_A": [[7.922, 0.0, 0.0], [0.0, 7.922, 0.0], [0.0, 0.0, 10.939]], "symbols": ["Ge", "Si", "Si", "Ge", "Ge", "Si", "Ge", "Si", "Ge", "Si", "Si", "Si", "Si", "Si", "Ge", "Ge", "Si", "Ge", "Si", "Si", "Si", "Ge", "Ge", "Ge", "Si", "Ge", "Si", "Ge", "Si", "Ge", "Ge", "Si"], "positions_A": [[0.031, 0.031, 0.706], [2.007, -0.001, 2.082], [2.022, 1.984, 3.397], [0.016, 2.007, 4.752], [0.031, -0.03, 6.131], [2.01, 0.001, 7.495], [1.961, 1.985, 8.853], [0.016, 1.981, 10.254], [0.031, 3.93, 0.705], [2.011, 3.961, 2.076], [1.965, 5.937, 3.397], [0.015, 5.916, 4.753], [0.03, 3.99, 6.13], [1.985, 3.962, 7.473], [2.024, 5.938, 8.853], [0.017, 5.942, 10.254], [3.931, -0.029, 0.706], [5.914, -0.001, 2.085], [5.903, 1.984, 3.45], [3.947, 1.981, 4.787], [3.931, 0.029, 6.133], [5.912, 0.001, 7.497], [5.96, 1.986, 8.913], [3.943, 1.984, 10.305], [3.931, 3.99, 0.706], [5.91, 3.961, 2.078], [5.958, 5.937, 3.45], [3.946, 5.941, 4.787], [3.932, 3.933, 6.132], [5.938, 3.962, 7.473], [5.9, 5.937, 8.912], [3.943, 5.938, 10.302]]}}, "second_layer": {"material": "Ge", "cell": "four atoms", "unstrained_a_by_Vegards_law_A": 5.65, "mean_strain_in_plane_percent": -0.85, "strain_along_growth_axis_percent": 0.64, "mean_tensile_stress_in_plane_GPa": -1.3, "mean_bond_lengths_A": {"Ge–Ge": 2.438}, "band_gap_eV": {"HSE06": 0.804, "HSE06 with spin–orbit coupling": 0.708}, "HSE06_valleys_above_conduction_edge_eV": {"L": [0.0, 0.0, 0.0, 0.0], "Δ": [0.14, 0.14, 0.29], "Γ": [0.16], "X": [0.35, 0.35, 0.47]}, "r2SCAN_splitting_of_top_two_valence_bands_eV": 0.07, "structure_before_relaxing": {"cell_A": [[3.961, 0.0, 0.0], [0.0, 3.961, 0.0], [0.0, 0.0, 5.695]], "symbols": ["Ge", "Ge", "Ge", "Ge"], "positions_A": [[0.0, 0.0, 0.712], [1.981, 0.0, 2.136], [1.981, 1.981, 3.56], [0.0, 1.981, 4.984]]}, "structure_after_relaxing": {"cell_A": [[3.961, 0.0, 0.0], [0.0, 3.961, 0.0], [0.0, 0.0, 5.686]], "symbols": ["Ge", "Ge", "Ge", "Ge"], "positions_A": [[0.0, -0.0, 0.711], [1.981, 0.0, 2.132], [1.981, 1.981, 3.554], [-0.0, 1.981, 4.976]]}}, "superlattice_before_relaxing": {"cell_A": [[7.922, 0.0, 0.0], [0.0, 7.922, 0.0], [0.0, 0.0, 33.468]], "symbols": ["Ge", "Si", "Si", "Ge", "Ge", "Si", "Ge", "Si", "Ge", "Si", "Si", "Si", "Si", "Si", "Ge", "Ge", "Si", "Ge", "Si", "Si", "Si", "Ge", "Ge", "Ge", "Si", "Ge", "Si", "Ge", "Si", "Ge", "Ge", "Si", "Ge", "Si", "Si", "Ge", "Ge", "Si", "Si", "Si", "Si", "Ge", "Si", "Si", "Si", "Ge", "Si", "Ge", "Ge", "Ge", "Ge", "Ge", "Ge", "Ge", "Ge", "Ge", "Ge", "Ge", "Ge", "Ge", "Ge", "Ge", "Ge", "Ge", "Ge", "Ge", "Ge", "Ge", "Ge", "Ge", "Ge", "Ge", "Ge", "Ge", "Ge", "Ge", "Ge", "Ge", "Ge", "Ge", "Ge", "Ge", "Ge", "Ge", "Ge", "Ge", "Ge", "Ge", "Ge", "Ge", "Ge", "Ge", "Ge", "Ge", "Ge", "Ge"], "positions_A": [[0.031, 0.031, 0.706], [2.007, 7.921, 2.082], [2.022, 1.984, 3.397], [0.016, 2.007, 4.752], [0.031, 7.892, 6.131], [2.01, 0.001, 7.495], [1.961, 1.985, 8.853], [0.016, 1.981, 10.254], [0.031, 3.93, 0.705], [2.011, 3.961, 2.076], [1.965, 5.937, 3.397], [0.015, 5.916, 4.753], [0.03, 3.99, 6.13], [1.985, 3.962, 7.473], [2.024, 5.938, 8.853], [0.017, 5.942, 10.254], [3.931, 7.893, 0.706], [5.914, 7.921, 2.085], [5.903, 1.984, 3.45], [3.947, 1.981, 4.787], [3.931, 0.029, 6.133], [5.912, 0.001, 7.497], [5.96, 1.986, 8.913], [3.943, 1.984, 10.305], [3.931, 3.99, 0.706], [5.91, 3.961, 2.078], [5.958, 5.937, 3.45], [3.946, 5.941, 4.787], [3.932, 3.933, 6.132], [5.938, 3.962, 7.473], [5.9, 5.937, 8.912], [3.943, 5.938, 10.302], [0.031, 0.031, 11.645], [2.007, 7.921, 13.021], [2.022, 1.984, 14.336], [0.016, 2.007, 15.691], [0.031, 3.93, 11.644], [2.011, 3.961, 13.015], [1.965, 5.937, 14.336], [0.015, 5.916, 15.692], [3.931, 7.893, 11.646], [5.914, 7.921, 13.024], [5.903, 1.984, 14.389], [3.947, 1.981, 15.726], [3.931, 3.99, 11.645], [5.91, 3.961, 13.017], [5.958, 5.937, 14.389], [3.946, 5.941, 15.726], [7.922, 7.922, 17.119], [1.981, 7.922, 18.541], [1.981, 1.981, 19.962], [7.922, 1.981, 21.384], [7.922, 7.922, 22.806], [1.981, 7.922, 24.227], [1.981, 1.981, 25.649], [7.922, 1.981, 27.07], [7.922, 7.922, 28.492], [1.981, 7.922, 29.914], [1.981, 1.981, 31.335], [7.922, 1.981, 32.757], [7.922, 3.961, 17.119], [1.981, 3.961, 18.541], [1.981, 5.942, 19.962], [7.922, 5.942, 21.384], [7.922, 3.961, 22.806], [1.981, 3.961, 24.227], [1.981, 5.942, 25.649], [7.922, 5.942, 27.07], [7.922, 3.961, 28.492], [1.981, 3.961, 29.914], [1.981, 5.942, 31.335], [7.922, 5.942, 32.757], [3.961, 7.922, 17.119], [5.942, 7.922, 18.541], [5.942, 1.981, 19.962], [3.961, 1.981, 21.384], [3.961, 7.922, 22.806], [5.942, 7.922, 24.227], [5.942, 1.981, 25.649], [3.961, 1.981, 27.07], [3.961, 7.922, 28.492], [5.942, 7.922, 29.914], [5.942, 1.981, 31.335], [3.961, 1.981, 32.757], [3.961, 3.961, 17.119], [5.942, 3.961, 18.541], [5.942, 5.942, 19.962], [3.961, 5.942, 21.384], [3.961, 3.961, 22.806], [5.942, 3.961, 24.227], [5.942, 5.942, 25.649], [3.961, 5.942, 27.07], [3.961, 3.961, 28.492], [5.942, 3.961, 29.914], [5.942, 5.942, 31.335], [3.961, 5.942, 32.757]]}, "superlattice_after_relaxing": {"cell_A": [[7.922, 0.0, 0.0], [0.0, 7.922, 0.0], [0.0, 0.0, 33.468]], "symbols": ["Ge", "Si", "Si", "Ge", "Ge", "Si", "Ge", "Si", "Ge", "Si", "Si", "Si", "Si", "Si", "Ge", "Ge", "Si", "Ge", "Si", "Si", "Si", "Ge", "Ge", "Ge", "Si", "Ge", "Si", "Ge", "Si", "Ge", "Ge", "Si", "Ge", "Si", "Si", "Ge", "Ge", "Si", "Si", "Si", "Si", "Ge", "Si", "Si", "Si", "Ge", "Si", "Ge", "Ge", "Ge", "Ge", "Ge", "Ge", "Ge", "Ge", "Ge", "Ge", "Ge", "Ge", "Ge", "Ge", "Ge", "Ge", "Ge", "Ge", "Ge", "Ge", "Ge", "Ge", "Ge", "Ge", "Ge", "Ge", "Ge", "Ge", "Ge", "Ge", "Ge", "Ge", "Ge", "Ge", "Ge", "Ge", "Ge", "Ge", "Ge", "Ge", "Ge", "Ge", "Ge", "Ge", "Ge", "Ge", "Ge", "Ge", "Ge"], "positions_A": [[0.024, 0.006, 0.709], [2.007, 7.921, 2.075], [2.018, 1.984, 3.39], [0.017, 2.008, 4.751], [0.031, 7.89, 6.126], [2.01, 0.001, 7.491], [1.961, 1.986, 8.849], [0.018, 1.982, 10.253], [0.025, 3.954, 0.707], [2.014, 3.96, 2.065], [1.971, 5.936, 3.39], [0.016, 5.915, 4.743], [0.031, 3.992, 6.124], [1.985, 3.962, 7.467], [2.025, 5.938, 8.849], [0.019, 5.942, 10.253], [3.936, 7.916, 0.71], [5.913, 7.921, 2.091], [5.907, 1.985, 3.451], [3.945, 1.982, 4.78], [3.93, 0.031, 6.129], [5.911, 0.002, 7.494], [5.96, 1.987, 8.912], [3.941, 1.988, 10.305], [3.936, 3.966, 0.697], [5.907, 3.961, 2.079], [5.952, 5.936, 3.452], [3.944, 5.941, 4.79], [3.931, 3.931, 6.128], [5.938, 3.962, 7.469], [5.9, 5.937, 8.911], [3.942, 5.936, 10.303], [0.035, 0.032, 11.643], [2.009, 7.922, 13.022], [2.024, 1.98, 14.345], [0.009, 1.98, 15.687], [0.035, 3.93, 11.644], [2.007, 3.962, 13.027], [1.96, 5.943, 14.346], [0.009, 5.943, 15.7], [3.929, 7.893, 11.642], [5.914, 7.922, 13.013], [5.904, 1.98, 14.381], [3.956, 1.981, 15.719], [3.928, 3.992, 11.653], [5.915, 3.962, 13.017], [5.965, 5.943, 14.382], [3.955, 5.943, 15.709], [7.929, 7.898, 17.096], [1.978, 7.923, 18.534], [1.973, 1.981, 19.957], [7.921, 1.981, 21.384], [7.922, 7.92, 22.803], [1.98, 7.922, 24.228], [1.978, 1.981, 25.653], [7.92, 1.981, 27.081], [7.918, 7.923, 28.507], [1.986, 7.922, 29.919], [1.993, 1.978, 31.342], [7.928, 1.979, 32.747], [7.929, 3.987, 17.096], [1.978, 3.961, 18.534], [1.985, 5.942, 19.956], [7.922, 5.942, 21.374], [7.922, 3.963, 22.803], [1.98, 3.961, 24.227], [1.979, 5.941, 25.653], [7.92, 5.941, 27.081], [7.918, 3.96, 28.51], [1.987, 3.961, 29.922], [1.987, 5.943, 31.342], [7.928, 5.942, 32.76], [3.957, 7.948, 17.112], [5.947, 7.923, 18.524], [5.951, 1.981, 19.95], [3.963, 1.981, 21.371], [3.962, 7.924, 22.802], [5.943, 7.922, 24.227], [5.943, 1.981, 25.651], [3.963, 1.98, 27.073], [3.963, 7.921, 28.495], [5.934, 7.922, 29.932], [5.926, 1.979, 31.359], [3.951, 1.977, 32.807], [3.957, 3.936, 17.111], [5.946, 3.961, 18.524], [5.94, 5.942, 19.949], [3.964, 5.942, 21.38], [3.962, 3.959, 22.802], [5.943, 3.961, 24.227], [5.943, 5.941, 25.651], [3.962, 5.941, 27.073], [3.963, 3.962, 28.496], [5.933, 3.961, 29.934], [5.932, 5.942, 31.359], [3.951, 5.944, 32.796]]}, "run_times": ["r²SCAN+rVV10 relaxation of a strained layer in VASP, 2 runs (4 to 32 atoms): 136 to 1,312 s each on 16 vCPUs (AMD EPYC).", "r²SCAN and HSE06 levels of a strained layer in VASP, 2 runs (4 to 32 atoms): 148 to 1,940 s each on 16 vCPUs (AMD EPYC, Intel Xeon).", "r²SCAN levels of a strained layer, without and with spin–orbit coupling, in VASP, 2 runs (4 to 32 atoms): 59 to 671 s each on 16 vCPUs (AMD EPYC).", "r²SCAN relaxation of the superlattice in VASP (96 atoms): 2,165 s on 60 vCPUs (AMD EPYC)."]}